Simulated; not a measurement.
{"molecule": "BCl2(hmds)", "what": "The cross section and rate for the ionisation of (bis(trimethylsilyl)amino)dichloroborane by electrons, with its polarisability, in the gas", "formula": "C6H18BCl2NSi2", "ligands": {"hmds": "bis(trimethylsilyl)amido"}, "about": "Each species is calculated as one molecule in vacuum, in its lowest form found. Molecules are chosen to fill series, and some have never been made.", "series": ["The ions of MCl2(hmds), in the gas", "The ions of BCl2X, in the gas"], "method": {"structure": "The lowest form found of the neutral, a singlet, from starts that the learned potential OrbMol-v2 proposed. It was relaxed in ωB97X-D3(BJ), in PySCF.", "cross_section": "The binary-encounter-Bethe (BEB) model of Kim and Rudd (Phys. Rev. A 50, 3954), a formula with no fitted constant, on the binding and kinetic energies of Hartree–Fock orbitals from PySCF 2.15.1. Those are in def2-TZVP. The level with the largest share (96%) of the orbital that ωB97X-D3(BJ)'s ion lacks is moved to ωB97M-V's vertical ionisation energy, as is any that lies above that, and the others keep Hartree–Fock's energies, which are often too deep. The rates depend strongly on those levels, so they're rougher than the peak. It's the total over all the ions that a collision gives, but leaves out excitation followed by autoionisation. Orbitals of like energies are listed together. Atoms beyond Ne have that basis uncontracted, and SBKJC core potentials, after Huo and Kim (Chem. Phys. Lett. 319, 576). Ionisation from those cores is left out.", "on_G₀W₀'s_levels": "The same sum, on ωB97X-D3(BJ)'s orbitals in that basis, with their binding energies from PySCF's G₀W₀ (density-fitted, by analytic continuation), and with no level moved. Each estimates a band of the photoelectron spectrum, without spin–orbit coupling, though beyond about 20 eV a real band often breaks up into satellites. Levels that DFT puts deeper than 40 eV only keep DFT's energies, and are marked so. A level's make-up is Löwdin's, in the free atoms' orbitals.", "dipole_and_polarisability": "ωB97M-V without its VV10 term, in PySCF, with all electrons in x2c-TZVPPall and diffuse functions. The polarisability is the electronic part alone, from the dipole in small static fields."}, "checks_against_measurements": ["On 13 measured peak cross sections of main-group molecules (etchants, CO2 and halides of Si, Ga, Ge and Sn), BEB on Hartree–Fock's levels is off by a mean of 1.54 Å² (20.6%), and it misses the limits that were set beforehand (20% in values, 50% in their differences, and 85% of those with the right sign). Its mean signed error is -9.8%, and its largest is 3.71 Å². Its differences between related molecules are 38% off, and 10 of the 11 that are clearly not zero have the right sign. On those 13, BEB on G₀W₀'s levels is off by 22.7%, and misses the limits too. On 7 more (alcohols, oxides of nitrogen and C2H2), which are too few to judge, the two are off by 12.5% and 20.6%, or 16.1% and 19.5% with a rough value for SiMe4.", "The rates, and the cross sections away from the peak, aren't checked.", "On 240 measured photoelectron bands up to 20 eV, of 50 small closed-shell molecules with no metal (matched in order), G₀W₀ is off by a mean of 0.24 eV (1.6%) and at most 1.0 eV, which passes the limit of 3% that was set beforehand. On 58 measured first bands of closed shells, many with heavy atoms, G₀W₀ is off by a mean of 0.15 eV (1.3%) and at most 0.5 eV, which passes the limit of 3% that was set beforehand. Radicals' aren't checked.", "On 16 measured polarisabilities (of hydrides, halides, three metallocenes and OsO4), ωB97M-V is off by a mean of 0.31 Å³ (3.6%), which passes the limit of 6% that was set beforehand, as do its trends. It had no case like this one, so this counts as unchecked."], "vertical_ionisation_energy_eV": {"ωB97M-V": 9.37, "PBE0-D3(BJ)": 9.0, "r²SCAN-D4": 8.75, "B2GP-PLYP-D3(BJ)": 9.39}, "Hartree–Fock_orbitals_[binding_eV,kinetic_eV,electrons]": [[10.7, 36.8, 2, "moved to the ionisation energy"], [11.9, 26.3, 2], [11.9, 29.4, 6], [12.4, 24.6, 2], [12.8, 27.1, 4], [13.0, 32.0, 2], [13.9, 26.7, 2], [14.5, 26.8, 8], [14.9, 26.4, 6], [15.3, 24.2, 6], [15.7, 23.7, 4], [16.2, 22.7, 4], [17.0, 24.9, 2], [18.6, 25.2, 2], [19.3, 32.8, 2], [25.2, 33.0, 8], [26.4, 29.3, 4], [29.5, 15.4, 2], [30.1, 25.7, 2], [31.8, 36.8, 2], [209.8, 296.8, 2], [304.8, 435.9, 12], [422.8, 601.8, 2]], "BEB_cross_section_Å²": {"10 eV": 0.0872, "12 eV": 0.421, "15 eV": 2.89, "20 eV": 10.4, "30 eV": 21.2, "50 eV": 30.2, "70 eV": 32.0, "100 eV": 31.0, "200 eV": 24.3, "500 eV": 14.1, "1000 eV": 8.47}, "its_peak": {"eV": 73, "Å²": 32.0}, "BEB_rate_coefficient_for_Maxwellian_electrons_m³_per_s": {"kT = 2 eV": {"value": 4.7e-16, "with_the_methods'_highest_and_lowest_ionisation_energies": [4.7e-16, 5.6e-16]}, "kT = 3 eV": {"value": 4.7e-15, "with_the_methods'_highest_and_lowest_ionisation_energies": [4.6e-15, 5e-15]}, "kT = 5 eV": {"value": 3.6e-14, "with_the_methods'_highest_and_lowest_ionisation_energies": [3.6e-14, 3.7e-14]}, "kT = 10 eV": {"value": 2.1e-13, "with_the_methods'_highest_and_lowest_ionisation_energies": [2.1e-13, 2.1e-13]}}, "on_G₀W₀'s_levels": {"G₀W₀_levels_[binding_eV,kinetic_eV,electrons,make-up]": [[9.7, 38.1, 2, "44% N 2p, 29% C 2p"], [11.0, 30.1, 6, "63% C 2p"], [11.1, 27.0, 2, "85% Cl 3p"], [11.5, 25.0, 2, "90% Cl 3p"], [11.8, 28.9, 2, "39% C 2p"], [11.9, 26.3, 2, "80% Cl 3p"], [12.0, 32.8, 2, "29% N 2p, 29% Cl 3p"], [13.0, 27.2, 2, "32% C 2p, 26% Cl 3p"], [13.6, 27.8, 8, "54% C 2p, 34% H 1s"], [13.9, 26.4, 6, "52% C 2p, 31% H 1s"], [14.4, 24.5, 6, "53% C 2p, 30% H 1s"], [14.7, 23.9, 4, "45% C 2p, 24% H 1s"], [14.9, 22.9, 2, "49% C 2p, 21% H 1s"], [15.3, 22.8, 2, "53% C 2p, 26% H 1s"], [15.6, 25.3, 2, "45% Cl 3p"], [16.8, 25.3, 2, "36% N 2p, 23% C 2p"], [17.3, 32.4, 2, "39% N 2p"], [22.2, 33.9, 8, "51% C 2s, 37% H 1s"], [23.1, 29.8, 4, "47% C 2s, 32% H 1s"], [24.9, 15.6, 2, "78% Cl 3s, 20% B 2p"], [25.2, 30.3, 2, "42% Cl 3s, 26% N 2s"], [26.6, 32.2, 2, "32% Cl 3s, 30% N 2s"], [189.0, 296.4, 2, "99% B 1s", "DFT's"], [279.0, 435.5, 12, "99% C 1s", "DFT's"], [391.6, 601.3, 2, "100% N 1s", "DFT's"]], "BEB_cross_section_Å²": {"10 eV": 0.0313, "12 eV": 0.789, "15 eV": 4.53, "20 eV": 13.4, "30 eV": 25.5, "50 eV": 34.8, "70 eV": 36.4, "100 eV": 34.9, "200 eV": 27.0, "500 eV": 15.5, "1000 eV": 9.29}, "its_peak": {"eV": 70, "Å²": 36.4}, "BEB_rate_coefficient_for_Maxwellian_electrons_m³_per_s": {"kT = 2 eV": 6.7e-16, "kT = 3 eV": 6.4e-15, "kT = 5 eV": 4.6e-14, "kT = 10 eV": 2.5e-13}, "agreement": "Its first level, at 9.74 eV, is 4% above ωB97M-V's vertical ionisation energy. Its peak is 14% above that on Hartree–Fock's levels, and its rate at kT = 3 eV is 37% above theirs."}, "in_ωB97M-V": {"dipole_moment_D": 2.67, "mean_polarisability_Å³": 25.0}, "atoms_in_ωB97X-D3(BJ)_Å": "B 0.000 0.000 0.000; Cl -1.629 -0.250 0.664; Cl 1.158 -1.287 0.399; C 0.052 2.334 -3.458; Si -0.843 1.810 -1.897; C -2.070 0.521 -2.473; C -1.745 3.239 -1.108; N 0.342 1.115 -0.770; Si 1.959 1.834 -0.617; C 1.794 3.699 -0.697; C 3.099 1.185 -1.943; C 2.692 1.503 1.072; H -0.688 2.788 -4.137; H 0.463 1.447 -3.967; H 0.865 3.057 -3.322; H -2.895 0.356 -1.768; H -2.500 0.865 -3.429; H -1.581 -0.449 -2.662; H -2.517 3.625 -1.793; H -2.247 2.903 -0.187; H -1.073 4.069 -0.849; H 1.324 4.098 -1.604; H 2.806 4.132 -0.628; H 1.223 4.061 0.173; H 2.761 1.451 -2.954; H 3.161 0.087 -1.879; H 4.114 1.591 -1.803; H 3.462 2.268 1.263; H 1.934 1.591 1.867; H 3.164 0.516 1.157", "run_times": ["ωB97X-D3(BJ) relaxations of a neutral species, with its vibrations, and its single points in four functionals and with spin–orbit coupling, and its ions at that structure, its Hartree–Fock orbitals and its dipole in small fields, in PySCF (30 atoms): 2,282 s on 16 vCPUs (AMD EPYC).", "ωB97X-D3(BJ) single points of a neutral and its cation, with the neutral's Hartree–Fock orbitals and G0W0 levels, in PySCF (30 atoms): 475 s on 16 vCPUs (AMD EPYC)."]}